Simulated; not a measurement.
{"formula": "ZrTa(PO4)3", "space_group": "R3c", "property": "electronic permittivity and Born charges", "method": {"name": "HSE06 perturbation theory, with the ions held, on the structure from r²SCAN", "program": "dft", "known_error": "In our tests of HSE06 on 19 crystals without moments, the electronic permittivity was typically 2% from the measured one, and at worst 35% too low."}, "notes": ["The indices and the reflectance, at normal incidence, hold well below the gap and above the vibrations, and the polarisability is by Clausius and Mossotti's relation. A single permittivity is a mean over directions, and the single index and the reflectance follow from the mean electronic permittivity. The principal indices are listed lowest first, and the birefringence is their spread.", "Tensors have x along a and y in the plane of a and b, and a Born tensor is that of the atom at its site's listed position, with a row for each direction of the field. An element's sites are numbered in the structure's order.", "The structure's stability wasn't tested in HSE06.", "The values leave out spin–orbit coupling.", "The remaining notes are on the crystal's structure and ground state.", "In a wide-gap oxide of Ti, V, Nb, Ta, Mo or W, the gap in r²SCAN is typically 0 to 15% below the measured edge of absorption, by our tests.", "With spin–orbit coupling a gap in r²SCAN is usually too narrow, so it needn't be nearer the real one than the gap without."], "structure": {"cell": {"a": 8.803, "c": 22.515}, "sites": [["Zr", "6a", 0, 0, -0.0003], ["Ta", "6a", 0, 0, 0.2171], ["P", "18b", 0.0585, 0.3797, 0.2767], ["O", "18b", 0.0198, 0.1953, 0.5556], ["O", "18b", 0.047, 0.1998, 0.2671], ["O", "18b", 0.1411, 0.458, 0.6201], ["O", "18b", 0.1759, 0.466, 0.3317]], "relaxed_in": "r²SCAN", "starting_structure": "a guess, made by putting other elements into another crystal's structure, and relaxing or resizing it with learned potentials"}, "values": {"electronic_permittivity": 2.83, "refractive_index": 1.68, "principal_refractive_indices": [1.663, 1.691, 1.691], "birefringence": 0.028, "reflectance_below_the_gap": 0.065, "electronic_polarisability_Å3_per_formula_unit": 22.8, "electronic_permittivity_tensor": [[2.86, 0, 0], [0, 2.86, 0], [0, 0, 2.77]], "born_charges_e": [{"site": "Zr", "mean": 5.64, "tensor": [[5.78, 0.08, 0], [-0.08, 5.78, 0], [0, 0, 5.37]]}, {"site": "Ta", "mean": 6.85, "tensor": [[6.87, -0.35, 0], [0.35, 6.87, 0], [0, 0, 6.81]]}, {"site": "P", "mean": 4.56, "tensor": [[4.33, 0.22, -0.29], [0.11, 5.04, 0.57], [-0.9, 0.92, 4.3]]}, {"site": "O1", "mean": -2.01, "tensor": [[-1.58, 0.67, 0.68], [0.64, -2.05, -1.09], [0.49, -1.02, -2.38]]}, {"site": "O2", "mean": -2.36, "tensor": [[-1.41, 0.99, 0.51], [1.02, -3.87, -1.37], [0.65, -1.56, -1.8]]}, {"site": "O3", "mean": -2.16, "tensor": [[-1.53, -0.9, -0.45], [-0.93, -3.4, -0.9], [-0.67, -1.18, -1.55]]}, {"site": "O4", "mean": -2.19, "tensor": [[-1.44, -0.72, -0.71], [-0.73, -2.53, -1.55], [-0.64, -1.44, -2.61]]}]}, "ground_state": {"method": "r²SCAN", "program": "dft", "energy_above_hull_meV_per_atom": 0, "magnetic_order": "none"}, "run_times": {"this_property": ["HSE06 single point (34 atoms, 9 k-points): 24 s on 16 vCPUs (AMD EPYC).", "HSE06 DFPT permittivity and Born charges with their ground state (34 atoms, 9 k-points, further k-points of its own for the field's response): 65 s on 32 vCPUs (AMD EPYC).", "Together these used 41 vCPU-minutes."]}}